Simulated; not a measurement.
{"film": "Mo3Si", "face": "Mo₃Si(110)", "precursor": "MoCl5", "co_reactants": ["SiHCl3", "H2"], "about": "A calculated cycle of thermal atomic layer deposition (ALD), in growth on one face of the film itself, so it says nothing of nucleation on another material. Its values are calculated, and use a measurement only where they say so. The precursor and the process may never have been tried, and volatility wasn't calculated. * marks an adsorbed species, (g) a gas and (s) a solid. Formulas show which atoms are joined, and no multiple bonds.", "caveat": "In rev-vdW-DF2's tests of this slab with Cl, CO and an adatom, a finer k-mesh than the energies' moved an energy of adsorption by up to 0.008 eV (0.5%), a wider cell (where the site was the same) by 0.005 eV (0.3%), and more held layers by 0.05 eV (3.1%), where the percentages are of those energies' mean size.", "series": ["Thermal ALD on Mo₃Si(110) with SiHCl3 and then H2, in which the metal's precursor changes", "Thermal ALD on Mo₃Si(110) from MoCl5, in which the co-reactant changes", "Thermal ALD from MoCl5 and SiHCl3 and then H2, in which the film or its face changes"], "conditions": "MoCl5 at 10 Pa for 2 s, then SiHCl3 at 100 Pa for 10 s, then H2 at 100 Pa for 10 s, each followed by 5 s in vacuum.", "method": {"slab": "The slab was cut from the crystal at rev-vdW-DF2's lattice (a = 4.891 Å), and is 6.7 Å thick, with its lowest 44% of atoms held and Si outermost. In rev-vdW-DF2 it had the lowest surface energy of 15 endings of 5 low-index faces that aren't polar, each in its smallest cell, at chemical potentials midway between those of the film's equilibria with its two neighbouring solids.", "dft": "Plane-wave PAW DFT in our DFT code. Each adsorbed fragment and each step was calculated alone on a slab about 11 to 14 Å wide. Learned potentials proposed poses and paths, and rev-vdW-DF2 gave the structures and the adsorbates' harmonic vibrations. r²SCAN+rVV10, optB88-vdW and RPBE are single points on those. optB88-vdW is close kin to rev-vdW-DF2, so their agreement shows little. RPBE has no dispersion, and can leave a molecule unbound on those structures, which acts as a false barrier to its landing, so its kinetics means little for bulky precursors.", "network": "The steps were listed by rule: the loss of each ligand, the scissions of small fragments, chosen transfers of H and of ligands, and the ways to volatile products. A step outside that list may be faster. A metal complex or silane that any of our cycles doses is taken only in the pose in which it lands, even where a step makes it on the face. Some have a form that is lower by 0.2 to about 2 eV, so such a step can be far too slow.", "rates": "Harmonic transition-state theory, on the adsorbates' own modes less a saddle's lowest, with those under 50 cm⁻¹ raised to that, and ideal gases with their full entropy. There's no tunnelling, and equivalent paths count once. Diffusion and a molecule's landing in its adsorbed state are assumed to have no barrier. An atom joins or leaves a solid, with no barrier, as a bare adatom. On a flat face a lone one usually lies well above the solid, so the last ligand may leave more easily at a real step or island. A metal atom can also do so with one of the face's O, as at a kink, and in a further run with one halogen. Either can give etching, which may or may not be real. Where DFT's layers of a compound film's own elements, or of Al or Zn, gather into islands, atoms also pass straight between those and the solids, which can speed etching as well as growth, though a step's values are a lone adatom's. Other atoms first have to leave theirs.", "simulation": "Our own mean-field rate equations, with 15 sites a nm² and nothing fitted to measurements, ran from the clean face for up to 100 cycles. Residues can go on building up for thousands, so even a growth that isn't marked as still changing may later fall, or stop. By-products never return, one with a metal, Si or B but no C or H leaves no faster than its vapour pressure in that functional allows (where it isn't also a reactant, and the calculated solids and 100 Pa of O2 can make it up; RPBE's is often many powers of ten above the others', and can give false etching), and the face keeps its structure. In a cycle, residues stay on top and block the face, and a solid that their chemical potentials favour is only noted. The precursor was also run by itself, on the steps that all its cycles on this face share, and once more with its metal's carbides, nitrides, oxides and phosphides free to grow and one atomic layer of the film within reach. Any carbon of its own can also become graphite, with no barrier, in a third such run, and in no other. In those three its own O, and its N except on a nitride, are crowded as its other fragments are. No other solid has a surface of its own, so the model can miss the growth of an oxide that ends a real window. The cycles ended sooner only where they repeated exactly, or were very slow to integrate. Any others are marked as still changing if their deposit varied by over 5% plus 0.005 atoms a nm² in the last 30, unless they swing. A swing's mean can depend on the time steps. The metal and each calculated compound of the film's two elements can grow, with no barrier to nucleation or to mixing, though a bare metal atom reaches a compound only through its pure solid, and one atomic layer of the earlier film can react in each cycle, or in the whole of a reactant's run by itself. Many windows rest on that depth. Si or B that nothing takes up stays adsorbed, so its dose limits itself by assumption. Bare foreign adatoms that are under 1e-20 a site name no solid, unless the face also holds islands of them, or bare carbon chains.", "crowding": "A fragment's binding weakens as in DFT's layers of it, or of one with the same two or more atoms other than H, and steeply beyond the densest, which a small cell can make too sharp for a large ligand. Any other, and NH3, is raised by the layer's spreading pressure times its van der Waals footprint, and if it's volatile by at most its binding. Any attraction in DFT's layers is left out, unless single atoms gather into islands. A gas with a calculated vapour pressure counts as volatile above 1e-4 Pa, a sharp switch that can itself start or stop the growth. Only this cycle's own layers lend their curves, so another cycle on this face may crowd the same fragment differently. A molecule that may lie on top of the layer takes almost no room, so one that evaporates slowly can pile up past a layer. A metal complex's saddle is raised as its reactants are, and any other by the mean of its two sides. There are no hydrogen bonds between unlike species, so NH3 and H2O are hindered too much. In 5678 of our rev-vdW-DF2 calculations of a fragment or a saddle in a layer of another, made after this rule was chosen, the mean rise was 0.52 eV, and 0.80 eV by this rule, whose mean error was 0.50 eV (77% of the rises' mean size). 40% of those layers were of O, CO, Cl or F, and 75% on pure metals. A full layer can jam, since a step's products need their whole size in it, which can give a false lack of growth. Growth can be very sensitive to those sizes: making one residue 7% smaller cut one cycle's a hundredfold, and giving fragments that differ only in H their own sizes, in place of one, moved some onsets by over 200 K, in several functionals alike. The model also assumes that H crowds only H, that bare metal atoms crowd only each other, that a co-reactant's own O, N, halogen, Si, B, Al or Zn species crowd only each other (but for O beside a halide or oxide precursor), and that all the rest crowd each other. In DFT's layers those groups do crowd each other. The assumption stands in for a real layer's defects and for reactions on top of it, so the groups' amounts can add up to more than a real face holds. One further run has a single group."}, "checks_against_measurements": ["This model missed our pass mark against published processes (70% of each outcome right, and temperatures within 50 K, better than guessing their median and 75% in order). So did an earlier version, whose cases guided its changes. It ran at its own doses, on flat faces, and is fitted to no case, but wasn't built blind to any. Growth counted, self-limited or not, at any temperature that the paper tried, unless one foreign solid stayed favoured. The figures are rev-vdW-DF2's. Its new cases are too few for a pass. Of 6 processes that grew the metal, it grew it in 3, but all of those are just old cases with one more dose. In 6 that grew an oxide or a nitride, it grew no metal, but nothing else either. For 7 precursors, its temperatures of decomposition were a mean 219 K from the published ones (42% of the absolute temperature; +162 K with its sign), or 120 K (23%; +40 K) if their carbon can become graphite, against 85 K for guessing their median. Many of the published ones are only upper bounds, and one is disputed. On the old cases, which are no test of the changes, it grew the metal in 19 of the 24 that did (RPBE in 4, and rev-vdW-DF2 in 2 if every adsorbate crowds every other), and wrongly in 3 of the 11 that didn't. It was off by 78 K (16%; +58 K) in 18 lowest reported temperatures of growth, against 47 K for guessing, and by 267 K (50%; +255 K) in 8 of decomposition, or 126 K (24%; +37 K) with graphite, against 86 K. Temperatures outside 50 to 650 °C count as those ends, and without graphite 9 of the 15 precursors didn't decompose below 650 °C. Most of the processes that grew the metal burn the ligands of Ru, Rh or Ir, and none confirms the model's growth from a chloride, or of a silicide or an aluminide.", "Against the tabulated enthalpies of 26 whole reactions of 12 precursors (halides, carbonyls and RuO₄), for each molecule of precursor, the mean absolute error was 1.57 eV (47% of the mean size) in rev-vdW-DF2, 1.59 (47%) in r²SCAN+rVV10, 1.94 (57%) in optB88-vdW and 1.76 (52%) in RPBE. Every one was too far uphill in every method, so the methods' spread doesn't show this error. VASP repeated three of them in all but RPBE, and was a further 0.05 to 0.36 eV uphill (2% to 13% of the error). In rev-vdW-DF2, 93 differences between them of over 0.3 eV (5.1 on average) were 15% off, and 95% had the right sign. So rev-vdW-DF2 missed our pass mark (0.5 eV and 15%). For 3 that burn two precursors' ligands, the mean absolute error was 5.53 eV (8.9% of the mean size) in rev-vdW-DF2, 4.46 (7.1%) in r²SCAN+rVV10, 5.67 (9.1%) in optB88-vdW and 4.88 (7.8%) in RPBE. So rev-vdW-DF2 missed our pass mark (the same).", "Against 15 barriers of small molecules on Ru, Rh, Ir and NiAl, derived from measurements (three are those of functionals that match molecular beams, one of them RPBE), the mean absolute error was 0.41 eV (46% of the mean size) in rev-vdW-DF2, 0.50 (55%) in r²SCAN+rVV10, 0.35 (39%) in optB88-vdW and 0.16 (18%) in RPBE. On average rev-vdW-DF2 put the 7 from the gas 0.56 eV (77%) too low, the 5 splittings on the surface 0.29 eV (31%) too low and the 3 recombinations 0.28 eV (22%) too high. In rev-vdW-DF2, 29 differences between them of over 0.2 eV (0.87 on average) were 58% off, and 86% had the right sign. So rev-vdW-DF2 missed our pass mark (0.2 eV and 25%, with differences under 50% off and 85% right in sign). RPBE met it. Trends between faces are barely tested. No measured case had a halogen, a precursor or a large ligand, or was on Mo or a silicide.", "Against 9 binding energies of H, O and small molecules on Ru, Rh and Ir, derived from measurements, the mean absolute error was 0.33 eV (29% of the mean size) in rev-vdW-DF2, 0.49 (43%) in r²SCAN+rVV10, 0.33 (29%) in optB88-vdW and 0.29 (25%) in RPBE. In rev-vdW-DF2, all of them were too strong. RPBE's error is mostly that of NH₃ and two alkanes, which it binds too weakly or not at all. In rev-vdW-DF2, 7 differences between them of over 0.2 eV (0.61 on average) were 25% off, and 100% had the right sign. So rev-vdW-DF2 missed our pass mark (0.2 eV and 25%, with differences under 50% off and 85% right in sign). Trends between faces are barely tested. No measured case had a halogen, a precursor or a large ligand, or was on Mo or a compound."], "this_network": {"fragments": 26, "steps": {"with a saddle": 31, "with no saddle on their lowest proposed path": 1, "with an estimated top": 1, "dropped, since a fragment of theirs falls apart by itself": 1, "left out for want of a value": 1}, "layers": 7, "left_out": ["MoCl5* + H* → MoCl4* + HCl*"]}, "how_steps_are_given": "Each functional's list is the reaction energy and the barrier (electronic, in eV), and log10 of the rate constant per second at 200, 300 and 400 °C. All are for the bare face, and count from reactants that lie apart, so crowding changes them. A rate is the constant times each reactant's coverage, and a landing's is for one site at its dose's pressure. The bonds and the prefactor are rev-vdW-DF2's, and the prefactor goes with the electronic barrier at 300 °C. The lists of fastest steps rank only scissions, chosen transfers and desorption, and not additions or most other reverse steps, which may be faster.", "cycle": {"simulation": "rev-vdW-DF2's at 350 °C", "outcome": "self-limited growth, off the film's composition; a dose converts or removes nearly all of the main solid within reach, so the amounts may depend on that assumed depth", "its last cycle's balance for each Mo atom, to two figures, without traces but with side reactions, which an endless supply of gas can make huge": "500 MoCl5(g) + 2500 SiHCl3(g) → MoSi2(s) + 500 MoCl4(g) + 920 SiCl4(g) + 0.32 SiH2Cl2(g) + 1600 SiCl2(g) + 160 Cl2(g) + 820 H2(g) + 840 HCl(g)", "doubt": "For its gases to leave at 350 °C, the model's crowding has to weaken their binding: Cl2's by at least 1.8 eV. On a real face they may stay, or react in another way.", "route": "One closed route along that cycle's net flows, for one unit of MoSi2. Others run beside it, so its net reaction needn't be the balance. On balance this route takes up no H2.", "net": {"reaction": "MoCl5(g) + 13/2 SiHCl3(g) → MoSi2(s) + 9/2 SiCl4(g) + 13/2 HCl(g)", "electronic energy, and free energy at 200, 300 and 400 °C with each gas at 1 bar, in eV": {"rev-vdW-DF2": [0.38, -1.34, -1.67, -2.01], "r²SCAN+rVV10": [0.47, -1.25, -1.59, -1.92], "optB88-vdW": [1.21, -0.5, -0.84, -1.17], "RPBE": [0.63, -1.09, -1.42, -1.75]}, "agreement": "The functionals agree on the sign at 300 °C, where they differ by up to 0.83 eV, or 60% of its mean size.", "by_other_methods": {"about": "Enthalpy at 298 K, partly from measurement. The gases and the solid's free atoms are in each method, in Gaussians, with rev-vdW-DF2's vibrations. The atoms condense by their elements' measured enthalpies of sublimation (CRC Handbook, 2000), and a compound forms from its elements in rev-vdW-DF2. It has no spin–orbit coupling, whose lowering of a heavy atom would put deposition further downhill. No rate or simulation uses it. Against the tabulated enthalpies of 12 reductions of gaseous halides and oxides by H₂, the mean absolute error was 0.46 eV (20% of the mean size) in ωB97M-V, 0.55 (23%) in ωB97M(2) and 0.35 (15%) in CCSD(T). So ωB97M-V missed our pass mark (0.5 eV and 15%). On the 26 reactions by which the slabs' methods were checked, the mean absolute error was 0.72 eV (21% of the mean size) in ωB97M-V, 0.85 (25%) in ωB97M(2) and 0.32 (9.4%) in CCSD(T). On the 3 that burn ligands, the mean absolute error was 1.68 eV (2.7% of the mean size) in ωB97M-V, 1.68 (2.7%) in ωB97M(2) and 0.32 (2.1%) in CCSD(T) (on the 1 that gave a value). No scored case had Rh or Ir.", "enthalpy_at_25_°C_eV": {"CCSD(T)": -1.56, "ωB97M-V": -1.4, "ωB97M(2)": -1.04}}}, "doses": [{"dose": "MoCl5", "sum": "1/4 MoSi2(s) + MoCl5(g) → 1/4 Mo(s) + MoCl3* + 1/2 SiCl4(g)", "steps": [{"step": "MoCl5(g) → MoCl5*", "rev-vdW-DF2": [-3.71, 0.0, 3.7, 3.6, 3.6], "r²SCAN+rVV10": [-3.9, 0.0, 3.7, 3.6, 3.6], "optB88-vdW": [-3.64, 0.0, 3.7, 3.6, 3.6], "RPBE": [-2.01, 0.0, 3.7, 3.6, 3.6]}, {"step": "MoCl5* → MoCl4* + Cl*", "rev-vdW-DF2": [-0.43, 0.19, 10.9, 11.2, 11.5], "r²SCAN+rVV10": [-0.22, 0.35, 9.1, 9.7, 10.2], "optB88-vdW": [-0.45, 0.14, 11.3, 11.6, 11.8], "RPBE": [-0.31, 0.27, 10.0, 10.5, 10.8], "bonds_at_the_saddle": "Mo–Cl 3.37 Å", "log10_prefactor": 12.8}, {"step": "MoCl4* → MoCl3* + Cl*, with no saddle by assumption", "note": "Many starts of MoCl4* fell apart as they relaxed on the learned potential PET-MAD, so the simulation lets it split and rejoin with no saddle, beside any path that has one. DFT didn't test that.", "reaction_energy_eV": {"rev-vdW-DF2": -0.46, "r²SCAN+rVV10": -0.47, "optB88-vdW": -0.4, "RPBE": -0.43}}, {"step": "5/7 MoSi2(s) → 1/7 Mo5Si3(s) + Si*", "times": "7/20", "reaction_energy_eV": {"rev-vdW-DF2": 0.2, "r²SCAN+rVV10": 0.25, "optB88-vdW": 0.17, "RPBE": 0.26}}, {"step": "3/4 Mo5Si3(s) → 5/4 Mo3Si(s) + Si*", "times": "1/15", "reaction_energy_eV": {"rev-vdW-DF2": 0.36, "r²SCAN+rVV10": 0.43, "optB88-vdW": 0.37, "RPBE": 0.46}}, {"step": "Mo3Si(s) → 3 Mo(s) + Si*", "times": "1/12", "reaction_energy_eV": {"rev-vdW-DF2": 0.87, "r²SCAN+rVV10": 1.03, "optB88-vdW": 0.8, "RPBE": 0.95}}, {"step": "Cl* + Si* → SiCl*", "times": "1/2", "rev-vdW-DF2": [0.14, 0.37, 8.5, 9.2, 9.6], "r²SCAN+rVV10": [0.07, 0.43, 7.8, 8.7, 9.2], "optB88-vdW": [0.07, 0.35, 8.7, 9.4, 9.8], "RPBE": [-0.12, 0.26, 9.6, 10.1, 10.5], "bonds_at_the_saddle": "Si–Cl 2.30 Å", "log10_prefactor": 12.5}, {"step": "SiCl* + Cl* → SiCl2*", "times": "1/2", "rev-vdW-DF2": [-0.01, 0.41, 8.0, 8.8, 9.3], "r²SCAN+rVV10": [0.02, 0.48, 7.3, 8.2, 8.8], "optB88-vdW": [-0.05, 0.39, 8.2, 9.0, 9.5], "RPBE": [0.03, 0.33, 8.8, 9.5, 9.9], "bonds_at_the_saddle": "Cl–Si 2.25 Å", "log10_prefactor": 12.4}, {"step": "SiCl2* + Cl* → SiCl3*", "times": "1/2", "rev-vdW-DF2": [-0.09, 0.25, 10.3, 10.8, 11.1], "r²SCAN+rVV10": [-0.09, 0.33, 9.4, 10.0, 10.5], "optB88-vdW": [-0.14, 0.22, 10.6, 11.0, 11.3], "RPBE": [-0.15, 0.29, 9.8, 10.4, 10.8], "bonds_at_the_saddle": "Si–Cl 3.01 Å", "log10_prefactor": 12.9}, {"step": "SiCl3* + Cl* → SiCl4*", "times": "1/2", "note": "Its top is the highest of several saddles.", "rev-vdW-DF2": [1.21, 1.47, -3.3, -0.5, 1.4], "r²SCAN+rVV10": [1.04, 1.39, -2.5, 0.1, 2.0], "optB88-vdW": [1.14, 1.47, -3.3, -0.5, 1.4], "RPBE": [0.78, 1.41, -2.6, 0.0, 1.9], "bonds_at_the_saddle": "Si–Cl 2.14 Å", "log10_prefactor": 12.4}, {"step": "SiCl4* → SiCl4(g)", "times": "1/2", "rev-vdW-DF2": [0.43, 0.43, 11.7, 12.3, 12.7], "r²SCAN+rVV10": [0.47, 0.47, 11.3, 11.9, 12.4], "optB88-vdW": [0.54, 0.54, 10.6, 11.3, 11.9], "RPBE": [-0.3, 0.0, 13.0, 13.1, 13.1], "log10_prefactor": 16.1}]}, {"dose": "SiHCl3", "sum": "1/4 Mo(s) + MoCl3* + 13/2 SiHCl3(g) → 5/4 MoSi2(s) + 4 SiCl4(g) + 13/2 HCl(g)", "steps": [{"step": "SiHCl3(g) → SiHCl3*", "times": "13/2", "rev-vdW-DF2": [-0.49, 0.0, 4.8, 4.8, 4.8], "r²SCAN+rVV10": [-0.52, 0.0, 4.8, 4.8, 4.8], "optB88-vdW": [-0.56, 0.0, 4.8, 4.8, 4.8], "RPBE": [0.21, 0.21, -0.8, -0.2, 0.3]}, {"step": "SiHCl3* → SiHCl2* + Cl*", "times": "5/2", "note": "Its top is the highest of several saddles.", "rev-vdW-DF2": [-1.01, 0.01, 12.0, 12.0, 12.0], "r²SCAN+rVV10": [-0.93, 0.0, 12.0, 12.0, 12.0], "optB88-vdW": [-0.89, 0.02, 11.8, 11.8, 11.9], "RPBE": [-0.76, 0.08, 11.1, 11.3, 11.4], "bonds_at_the_saddle": "Si–Cl 2.04 Å", "log10_prefactor": 12.0}, {"step": "SiHCl3* → SiCl3* + H*", "times": "4", "rev-vdW-DF2": [-0.91, 0.0, 12.1, 12.1, 12.1], "r²SCAN+rVV10": [-0.84, 0.0, 12.2, 12.2, 12.2], "optB88-vdW": [-0.79, 0.02, 11.9, 11.9, 11.9], "RPBE": [-0.56, 0.09, 11.1, 11.3, 11.4], "bonds_at_the_saddle": "Si–H 1.53 Å", "log10_prefactor": 12.1}, {"step": "MoCl3* → MoCl2* + Cl*", "note": "Its lowest proposed path had no saddle. Any further barrier is the height of a pose on that path over the lowest one.", "rev-vdW-DF2": [0.0, 0.2, 11.2, 11.7, 12.0], "r²SCAN+rVV10": [-0.02, 0.22, 11.0, 11.5, 11.9], "optB88-vdW": [0.01, 0.2, 11.2, 11.7, 12.0], "RPBE": [-0.05, 0.2, 11.2, 11.6, 12.0], "log10_prefactor": 13.4}, {"step": "SiHCl2* → SiHCl* + Cl*", "times": "5/2", "rev-vdW-DF2": [-0.02, 0.18, 10.6, 10.9, 11.2], "r²SCAN+rVV10": [-0.05, 0.18, 10.6, 10.9, 11.2], "optB88-vdW": [0.02, 0.21, 10.3, 10.7, 10.9], "RPBE": [0.07, 0.21, 10.3, 10.6, 10.9], "bonds_at_the_saddle": "Si–Cl 2.57 Å", "log10_prefactor": 12.5}, {"step": "MoCl2* → MoCl* + Cl*", "rev-vdW-DF2": [0.21, 0.35, 9.5, 10.2, 10.6], "r²SCAN+rVV10": [0.24, 0.43, 8.7, 9.4, 10.0], "optB88-vdW": [0.21, 0.33, 9.7, 10.3, 10.8], "RPBE": [-0.05, 0.15, 11.7, 11.9, 12.1], "bonds_at_the_saddle": "Mo–Cl 4.00 Å", "log10_prefactor": 13.2}, {"step": "SiHCl* → SiCl* + H*", "times": "5/2", "rev-vdW-DF2": [0.21, 0.21, 10.8, 11.3, 11.6], "r²SCAN+rVV10": [0.2, 0.2, 11.0, 11.4, 11.7], "optB88-vdW": [0.26, 0.26, 10.3, 10.8, 11.2], "RPBE": [0.26, 0.26, 10.3, 10.8, 11.2], "bonds_at_the_saddle": "Si–H 2.40 Å", "log10_prefactor": 13.1}, {"step": "SiCl* → Cl* + Si*", "times": "5/2", "rev-vdW-DF2": [-0.14, 0.24, 10.0, 10.4, 10.7], "r²SCAN+rVV10": [-0.07, 0.36, 8.7, 9.3, 9.8], "optB88-vdW": [-0.07, 0.27, 9.6, 10.1, 10.5], "RPBE": [0.12, 0.39, 8.4, 9.1, 9.6], "bonds_at_the_saddle": "Si–Cl 2.30 Å", "log10_prefactor": 12.5}, {"step": "MoCl* → Mo* + Cl*", "rev-vdW-DF2": [0.91, 0.98, 1.8, 3.6, 4.9], "r²SCAN+rVV10": [1.0, 1.1, 0.5, 2.6, 4.0], "optB88-vdW": [0.93, 0.98, 1.8, 3.6, 4.9], "RPBE": [1.07, 1.15, 0.0, 2.1, 3.6], "bonds_at_the_saddle": "Mo–Cl 4.04 Å", "log10_prefactor": 12.3}, {"step": "SiCl3* + Cl* → SiCl4*", "times": "4", "values": "as above"}, {"step": "SiCl4* → SiCl4(g)", "times": "4", "values": "as above"}, {"step": "Cl* + H* → HCl*", "times": "13/2", "rev-vdW-DF2": [0.87, 0.92, 4.7, 6.5, 7.7], "r²SCAN+rVV10": [0.9, 0.96, 4.3, 6.1, 7.4], "optB88-vdW": [0.83, 0.88, 5.1, 6.8, 8.0], "RPBE": [0.72, 0.74, 6.5, 8.0, 9.1], "bonds_at_the_saddle": "Cl–H 1.33 Å", "log10_prefactor": 14.6}, {"step": "HCl* → HCl(g)", "times": "13/2", "rev-vdW-DF2": [0.29, 0.29, 11.6, 12.0, 12.2], "r²SCAN+rVV10": [0.32, 0.32, 11.2, 11.7, 12.0], "optB88-vdW": [0.3, 0.3, 11.5, 11.9, 12.2], "RPBE": [-0.12, 0.0, 13.0, 13.1, 13.1], "log10_prefactor": 14.5}, {"step": "Mo* → Mo(s)", "reaction_energy_eV": {"rev-vdW-DF2": -1.19, "r²SCAN+rVV10": -1.27, "optB88-vdW": -1.19, "RPBE": -1.09}}, {"step": "1/2 Mo(s) + Si* → 1/2 MoSi2(s)", "times": "5/2", "reaction_energy_eV": {"rev-vdW-DF2": -0.33, "r²SCAN+rVV10": -0.4, "optB88-vdW": -0.3, "RPBE": -0.4}}]}]}, "competing_reactions": {"fastest_steps_of_each_reactant_and_ligand": {"MoCl5*": [{"step": "MoCl5* → MoCl4* + Cl*", "values": "as above"}, {"step": "MoCl5* + Si* → MoCl4* + SiCl*", "rev-vdW-DF2": [-0.29, 0.68, 5.8, 7.0, 7.9], "r²SCAN+rVV10": [-0.14, 0.79, 4.5, 6.0, 7.0], "optB88-vdW": [-0.38, 0.66, 6.0, 7.2, 8.1], "RPBE": [-0.43, 0.66, 5.9, 7.2, 8.0], "bonds_at_the_saddle": "Mo–Cl 3.26 Å, Cl–Si 2.29 Å", "log10_prefactor": 13.0}, {"step": "MoCl5* + SiCl3* → MoCl4* + SiCl4*", "rev-vdW-DF2": [0.78, 0.78, 5.2, 6.8, 7.8], "r²SCAN+rVV10": [0.82, 0.82, 4.0, 5.4, 6.5], "optB88-vdW": [0.69, 0.69, 5.9, 7.1, 7.9], "RPBE": [0.48, 1.0, 1.8, 3.7, 5.0], "bonds_at_the_saddle": "Mo–Cl 3.06 Å, Cl–Si 3.07 Å", "log10_prefactor": 13.6}, {"step": "MoCl5* → MoCl5(g)", "rev-vdW-DF2": [3.71, 3.71, -20.2, -13.5, -8.8], "r²SCAN+rVV10": [3.9, 3.9, -22.2, -15.1, -10.2], "optB88-vdW": [3.64, 3.64, -19.4, -12.8, -8.3], "RPBE": [2.01, 2.01, -2.1, 1.5, 3.9], "log10_prefactor": 19.2}], "SiHCl3*": [{"step": "SiHCl3* → SiCl3* + H*", "values": "as above"}, {"step": "SiHCl3* → SiHCl2* + Cl*", "values": "as above"}, {"step": "SiHCl3* → SiHCl3(g)", "rev-vdW-DF2": [0.49, 0.49, 11.2, 12.0, 12.5], "r²SCAN+rVV10": [0.52, 0.52, 10.9, 11.7, 12.2], "optB88-vdW": [0.56, 0.56, 10.5, 11.3, 11.9], "RPBE": [-0.21, 0.0, 13.0, 13.1, 13.1], "log10_prefactor": 16.2}], "H2*": [{"step": "H2* → H2(g)", "rev-vdW-DF2": [0.38, 0.38, 11.6, 12.2, 12.5], "r²SCAN+rVV10": [0.45, 0.45, 10.9, 11.5, 12.0], "optB88-vdW": [0.32, 0.32, 12.2, 12.6, 12.9], "RPBE": [0.16, 0.16, 13.0, 13.1, 13.1], "log10_prefactor": 15.5}, {"step": "H2* → 2 H*", "rev-vdW-DF2": [0.2, 0.24, 10.7, 11.1, 11.3], "r²SCAN+rVV10": [0.16, 0.26, 11.1, 11.4, 11.6], "optB88-vdW": [0.27, 0.27, 9.9, 10.4, 10.7], "RPBE": [0.3, 0.3, 9.7, 10.2, 10.6], "bonds_at_the_saddle": "H–H 1.39 Å", "log10_prefactor": 13.2}, {"step": "H2* + Cl* → HCl* + H*", "rev-vdW-DF2": [1.06, 1.06, 2.7, 4.7, 6.2], "r²SCAN+rVV10": [1.06, 1.12, 2.1, 4.0, 5.3], "optB88-vdW": [1.11, 1.11, 2.3, 4.3, 5.8], "RPBE": [1.02, 1.02, 3.2, 5.1, 6.5], "bonds_at_the_saddle": "H–H 1.17 Å, H–Cl 1.47 Å", "log10_prefactor": 14.1}]}, "the_precursor_alone": {"about": "One dose and purge of the precursor on the clean face at 400 °C, in rev-vdW-DF2's simulation.", "gases_given_off_less_taken_up_per_nm2": {"MoCl4(g)": 380, "MoCl5(g)": -370, "Cl2(g)": 160, "SiCl4(g)": 3.8, "Cl(g)": 0.0071}, "left_on_each_nm2": {"Cl*": 5.5, "MoCl3*": 0.61, "MoCl2*": 0.17}, "doubt": "For its gases to leave at 400 °C, the model's crowding has to weaken their binding: Cl2's by at least 1.6 eV. On a real face they may stay, or react in another way.", "one_of_its_routes": "MoCl5(g) → MoCl4(g) + 1/2 Cl2(g)", "steps": [{"step": "MoCl5(g) → MoCl5*", "values": "as above"}, {"step": "MoCl5* → MoCl4* + Cl*", "values": "as above"}, {"step": "MoCl4* → MoCl4(g)", "rev-vdW-DF2": [3.28, 3.28, -15.5, -9.6, -5.4], "r²SCAN+rVV10": [2.98, 2.98, -12.2, -6.9, -3.2], "optB88-vdW": [3.21, 3.21, -14.7, -9.0, -4.9], "RPBE": [1.45, 1.45, 4.1, 6.5, 8.3], "log10_prefactor": 19.3}, {"step": "2 Cl* → Cl2(g)", "times": "1/2", "note": "No minimum was found for Cl2*, whose pieces stand for it.", "rev-vdW-DF2": [3.86, 3.86, -25.1, -18.1, -13.2], "r²SCAN+rVV10": [4.08, 4.08, -27.5, -20.1, -14.9], "optB88-vdW": [3.89, 3.89, -25.5, -18.4, -13.5], "RPBE": [3.16, 3.16, -17.6, -11.9, -7.9], "log10_prefactor": 15.8}]}, "by_thermodynamics": {"about": "Each reactant's most favourable overall reaction by itself or with the film, whatever its rate, among the calculated solids and this network's gases, by rev-vdW-DF2's free energy at 300 °C.", "MoCl5": {"reaction": "3/10 Mo3Si(s) + MoCl5(g) → 19/10 MoCl2(s) + 3/10 SiCl4(g)", "electronic energy, and free energy at 200, 300 and 400 °C with each gas at 1 bar, in eV": {"rev-vdW-DF2": [-2.72, -1.8, -1.62, -1.44], "r²SCAN+rVV10": [-2.94, -2.02, -1.84, -1.66], "optB88-vdW": [-2.92, -2.0, -1.82, -1.64], "RPBE": [-1.66, -0.74, -0.56, -0.38]}, "agreement": "The functionals agree on the sign at 300 °C, where they differ by up to 1.28 eV, or 88% of its mean size."}, "SiHCl3": {"reaction": "5/16 Mo3Si(s) + SiHCl3(g) → 3/16 Mo5Si3(s) + 3/4 SiCl4(g) + 1/2 H2(g)", "electronic energy, and free energy at 200, 300 and 400 °C with each gas at 1 bar, in eV": {"rev-vdW-DF2": [-0.18, -0.26, -0.27, -0.28], "r²SCAN+rVV10": [-0.19, -0.27, -0.28, -0.29], "optB88-vdW": [-0.14, -0.21, -0.22, -0.23], "RPBE": [-0.11, -0.18, -0.2, -0.21]}, "agreement": "The functionals agree on the sign at 300 °C, where they differ by up to 0.08 eV, or 33% of its mean size."}, "H2": "none"}, "decomposition_in_the_gas": {"method": "Single points in Gaussian bases in our DFT code, on PBE0-D3(BJ) structures, for the single steps that a search with the learned potential OrbMol-v2 found likeliest. Saddles have transition-state theory's rates, and bonds that break without one a ceiling, from rejoining at every collision. The rates are for 10 Pa of the vapour in 100 Pa of N2, and are forward ones alone, so less is lost where the products rejoin. Surfaces, chains and routes of several steps aren't counted, and can be far faster. Against 5 measured rates of silanes' and aluminium alkyls' eliminations at high pressure, the rates were off by a mean factor of 18.1 in ωB97M-V, 19.8 in PBE0-D3(BJ) and 86.0 in r²SCAN-D4. As free-energy barriers, in ωB97M-V, 8 differences between them of over 0.2 eV (0.68 on average) were 29% off, and 100% had the right sign. So ωB97M-V missed our pass mark (tenfold, with differences under 50% off and 85% right in sign). No transition metal's rate was checked, nor the slowing at low pressure. These rates aren't in the simulation.", "MoCl5": {"fastest_at_400_°C": "MoCl5 → MoCl4 + Cl", "log10 of a ceiling on the calculated channels' forward rate per second at 200, 300 and 400 °C": {"ωB97M-V": [-2.2, 0.4, 2.0], "PBE0-D3(BJ)": [-3.7, -0.8, 1.1], "r²SCAN-D4": [-5.9, -2.4, -0.1], "ωB97M(2)": [-4.0, -1.0, 0.9], "CCSD(T)": [-3.0, -0.3, 1.5]}}, "SiHCl3": {"fastest_at_400_°C": "SiHCl3 → SiCl2 + HCl", "log10 of the calculated channels' forward rate per second at 200, 300 and 400 °C": {"ωB97M-V": [-18.0, -12.5, -8.6], "PBE0-D3(BJ)": [-16.2, -11.0, -7.4], "r²SCAN-D4": [-15.6, -10.5, -7.0], "ωB97M(2)": [-18.8, -13.1, -9.2], "CCSD(T)": [-18.4, -12.8, -8.9]}}, "H2": {"fastest_at_400_°C": "H2 → 2 H", "log10 of a ceiling on the calculated channels' forward rate per second at 200, 300 and 400 °C": {"ωB97M-V": [-39.8, -31.6, -25.8], "PBE0-D3(BJ)": [-38.0, -30.1, -24.5], "r²SCAN-D4": [-39.4, -31.3, -25.6], "ωB97M(2)": [-39.8, -31.6, -25.8], "CCSD(T)": [-40.2, -31.9, -26.1]}}}}, "simulated_growth": {"about": "Simulated every 25 °C. Growth is the metal's atoms a nm² in the last cycle, and counts from 0.15. It's unlimited, as in chemical vapour deposition, if it's over 30 or if a dose of the precursor by itself still deposits over a quarter as much after 200 to 1,900 s of it, on the shared steps, which lack any traps or routes that this cycle's add. That deposit may then still be changing, by tenfold or more. What one reactant deposits otherwise is named at about that share, and etching is a net loss of the metal. Such rates assume an endless supply of gas. Self-limited growth needn't be saturated, since the cycle may clear the residues that stop a reactant by itself. A window is where growth is self-limited, the metal's share of the deposit is within 9 at.% of the film's, the precursor doesn't go on depositing with its residues, and no foreign solid is named. One is named only if it's favoured at the end of every dose (in unlimited growth, of the precursor's), among the elements and the incomplete set of compounds, nearly all binary, that were calculated. The face also has to hold over one atom a nm² of each of its foreign elements, even if only in whole ligands, so a solid may be favoured within a window too. Of several, the one that gains most for each of its atoms is named, though another may be more stable. Where the cycles swing, and no solid passes that test in all of them, one that passes it in over half of them is named. All four functionals put every checked deposition from a halide, a carbonyl or RuO4 too far uphill, by about half of its enthalpy's mean size, so a lack of growth, or etching, may be false even where they agree.", "doubt": "MoCl4 leaves as fast as its vapour pressure in the model allows at 50 °C in optB88-vdW. That rate is an upper bound, and the pressure can be several powers of ten off, so any etching, onset or end of growth there is unsure. At 275 and 375 °C in rev-vdW-DF2 the cycles don't settle, but swing, and their mean is given. Such swings need the model's uniform layer, and may not be real. In rev-vdW-DF2 at 125 to 400 °C a dose converts or removes nearly all of the main solid in the one layer within reach, so with a deeper reach it might go on.", "rev-vdW-DF2": {"outcomes": {"50 to 100 °C": "no growth of Mo3Si", "125 to 250 °C": "no growth of Mo3Si; a dose converts or removes nearly all of the main solid within reach, so the amounts may depend on that assumed depth", "275 °C": "etching; a dose converts or removes nearly all of the main solid within reach, so the amounts may depend on that assumed depth", "300 to 325 °C": "no growth of Mo3Si; a dose converts or removes nearly all of the main solid within reach, so the amounts may depend on that assumed depth", "350 °C": "self-limited growth, off the film's composition; a dose converts or removes nearly all of the main solid within reach, so the amounts may depend on that assumed depth", "375 to 650 °C": "etching; a dose converts or removes nearly all of the main solid within reach, so the amounts may depend on that assumed depth"}, "°C": [100, 150, 200, 250, 300, 350, 400], "Mo in a cycle": [0, 0, 0, 0.037, -0.075, 0.31, -8.6], "Si in a cycle": [0, 0, 0, 0.074, -0.034, 0.61, -2.9], "Mo from the precursor alone": [0, 0, 0, -0.027, -1.3, "etches all within reach", "etches all within reach"], "still_changing_in_the_last_cycle": "300 °C", "where_the_layer_swings_from_cycle_to_cycle_so_that_the_last_ones'_mean_is_given": "275 and 375 °C", "at_325_°C_where_the_cycles_give_no_growth": {"left_on_each_nm2": {"Si*": 3.9}, "most_limiting_step": "SiCl3* + Cl* → SiCl4*, in the dose and purge of SiHCl3. Its barrier on the bare face is 1.47 eV. Made ten times faster both ways, it raises the growth a few cycles later from 0.11 to 1.4, the most of 15 tried that pile up no residue. Over the last 20 of 200 more cycles the mean growth is 1.4 with that haste, and 0.11 without."}}, "r²SCAN+rVV10": {"outcomes": {"50 to 75 °C": "no growth of Mo3Si", "100 to 300 °C": "no growth of Mo3Si; a dose converts or removes nearly all of the main solid within reach, so the amounts may depend on that assumed depth", "325 to 650 °C": "etching; a dose converts or removes nearly all of the main solid within reach, so the amounts may depend on that assumed depth"}, "°C": [100, 150, 200, 250, 300, 350, 400], "Mo in a cycle": [0, 0, 0, 0, 0.062, -0.59, -0.32], "Si in a cycle": [0, 0, 0, 0.0051, 0.12, -0.2, -0.11], "Mo from the precursor alone": [0, 0, 0, 0, -0.0081, -1.2, "etches all within reach"], "still_changing_in_the_last_cycle": "325 °C", "where_the_layer_swings_from_cycle_to_cycle_so_that_the_last_ones'_mean_is_given": "425 °C", "at_300_°C_where_the_cycles_give_no_growth": {"left_on_each_nm2": {"Si*": 7.6}, "most_limiting_step": "SiCl3* + Cl* → SiCl4*, in the dose and purge of SiHCl3. Its barrier on the bare face is 1.39 eV. Made ten times faster both ways, it raises the growth a few cycles later from 0.062 to 0.25, the most of 17 tried that pile up no residue. Over the last 20 of 200 more cycles the mean growth is 0.25 with that haste, and 0.062 without."}}, "optB88-vdW": {"outcomes": {"50 °C": "no growth of Mo3Si, with solid MoCl2 favoured", "75 to 100 °C": "no growth of Mo3Si", "125 to 250 °C": "no growth of Mo3Si; a dose converts or removes nearly all of the main solid within reach, so the amounts may depend on that assumed depth", "275 °C": "etching; a dose converts or removes nearly all of the main solid within reach, so the amounts may depend on that assumed depth", "300 to 350 °C": "no growth of Mo3Si; a dose converts or removes nearly all of the main solid within reach, so the amounts may depend on that assumed depth", "375 to 650 °C": "etching; a dose converts or removes nearly all of the main solid within reach, so the amounts may depend on that assumed depth"}, "°C": [100, 150, 200, 250, 300, 350, 400], "Mo in a cycle": [0, -0.023, 0, -0.029, -0.14, 0.12, -10], "Si in a cycle": [0, -0.0077, 0, 0, -0.02, 0.21, -3.5], "Mo from the precursor alone": [0, 0, 0, -0.055, -1.3, "etches all within reach", "etches all within reach"], "where_the_layer_swings_from_cycle_to_cycle_so_that_the_last_ones'_mean_is_given": "250 to 300 °C", "at_350_°C_where_the_cycles_give_no_growth": {"left_on_each_nm2": {"Si*": 2.3}, "most_limiting_step": "SiCl3* + Cl* → SiCl4*, in the dose and purge of SiHCl3. Its barrier on the bare face is 1.47 eV. Made ten times faster both ways, it raises the growth a few cycles later from 0.12 to 1.3, the most of 15 tried that pile up no residue. Over the last 20 of 200 more cycles the mean growth is 1.3 with that haste, and 0.12 without."}}, "RPBE": {"outcomes": {"50 to 100 °C": "no growth of Mo3Si", "125 °C": "etching", "150 °C": "etching; a dose converts or removes nearly all of the main solid within reach, so the amounts may depend on that assumed depth", "175 to 200 °C": "etching", "225 to 650 °C": "etching; a dose converts or removes nearly all of the main solid within reach, so the amounts may depend on that assumed depth"}, "°C": [100, 150, 200, 250, 300, 350, 400], "Mo in a cycle": [-0.054, -2.9, -1.3, -11, -11, -11, -11], "Si in a cycle": [-0.018, -0.96, -0.43, -3.8, -3.8, -3.8, -3.8], "Mo from the precursor alone": [0, 0, "etches all within reach", "etches all within reach", "etches all within reach", "etches all within reach", "etches all within reach"], "at_100_°C_where_the_cycles_give_no_growth": {"left_on_each_nm2": {"Cl*": 5.0, "MoCl*": 0.05}}}, "rev-vdW-DF2, if every adsorbate crowds every other": {"50 to 175 °C": "no growth of Mo3Si, with solid MoCl2 favoured", "200 to 225 °C": "no growth of Mo3Si", "250 to 300 °C": "no growth of Mo3Si; a dose converts or removes nearly all of the main solid within reach, so the amounts may depend on that assumed depth", "325 to 650 °C": "etching; a dose converts or removes nearly all of the main solid within reach, so the amounts may depend on that assumed depth"}, "rev-vdW-DF2, if a metal atom can join or leave the film with one halogen, as at a kink": {"50 °C": "etching; a dose converts or removes nearly all of the main solid within reach, so the amounts may depend on that assumed depth", "75 °C": "etching", "100 to 650 °C": "etching; a dose converts or removes nearly all of the main solid within reach, so the amounts may depend on that assumed depth"}}, "one_simulated_cycle": {"about": "Cycle 6 of rev-vdW-DF2's simulation at 350 °C, on each nm². Only the largest amounts are given.", "doses": [{"dose": "MoCl5", "gases_given_off_less_taken_up": {"MoCl5(g)": -160, "MoCl4(g)": 150, "Cl2(g)": 48, "SiCl4(g)": 12, "SiCl2(g)": 1.7}, "left_after_its_purge": {"Cl*": 5.2, "MoCl3*": 0.73, "MoCl2*": 0.16}, "change_in_solids": {"MoSi2(s)": -5.0, "Mo(s)": 4.4}}, {"dose": "SiHCl3", "gases_given_off_less_taken_up": {"SiHCl3(g)": -760, "SiCl2(g)": 480, "SiCl4(g)": 270, "H2(g)": 260, "HCl(g)": 250, "SiH2Cl2(g)": 0.099, "MoCl4(g)": 0.019}, "left_after_its_purge": {"Cl*": 5.7, "Si*": 3.8, "SiCl*": 0.13}, "change_in_solids": {"MoSi2(s)": 5.3, "Mo(s)": -4.4}}, {"dose": "H2", "gases_given_off_less_taken_up": {"HCl(g)": 5.9, "H2(g)": -3.0}, "left_after_its_purge": {"Si*": 4.0}, "change_in_solids": {}}]}, "simulated_window_up_to_400_°C": {"rev-vdW-DF2": "none", "r²SCAN+rVV10": "none", "optB88-vdW": "none", "RPBE": "none", "agreement": "No functional has one.", "rev-vdW-DF2, if every adsorbate crowds every other": "none", "rev-vdW-DF2, if the steps whose tops weren't found have no barrier": "none", "rev-vdW-DF2, if a metal atom can join or leave the film with one halogen, as at a kink": "none", "self-limited growth, without the window's other conditions": {"rev-vdW-DF2": "350 °C", "r²SCAN+rVV10": "none", "optB88-vdW": "none", "RPBE": "none"}}}